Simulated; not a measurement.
{"formula": "PbInSeI", "space_group": "R3m", "property": "band gap", "method": {"name": "HSE06, without phonons or spin–orbit coupling, but for the values that name the coupling", "program": "dft", "known_error": "In our tests on ten halides of Tl or Pb, HSE06 without spin–orbit coupling missed the measured gap by 0.3 eV on average, either way."}, "notes": ["HSE06's band edges were sought on its k-mesh, at points where the ground state's bands lie at or near their edges, and where its own levels pointed to a narrower gap. So a place that symmetry doesn't fix is usually taken from those bands, and is only rough.", "The change that spin–orbit coupling makes to the gap is from HSE06 made self-consistent with it.", "In our tests on five halides of Tl or Pb, HSE06's gap with the coupling was 0.4 to 1.0 eV narrower than the measured one.", "Coordinates of k are in the reciprocal axes of the conventional cell.", "The remaining notes are on the crystal's structure and ground state.", "The ground state's two gaps alone don't show whether spin–orbit coupling has inverted the bands."], "caution": "Some of these results are doubtful; see the notes after them.", "values": {"band_gap_eV": 0.75, "gap_type": "indirect", "valence_top_at": "Γ", "conduction_bottom_at": "near k = (0.49, 0, 0.7)", "least_direct_gap_eV": 0.99, "least_direct_gap_at": "Γ", "band_gap_with_spin_orbit_eV": 0.44, "least_direct_gap_with_spin_orbit_eV": 0.58}, "structure": {"cell": {"a": 4.374, "c": 24.795}, "sites": [["Pb", "3a", 0, 0, 0], ["In", "3a", 0, 0, 0.1946], ["Se", "3a", 0, 0, 0.6011], ["I", "3a", 0, 0, 0.421]], "relaxed_in": "r²SCAN+rVV10", "starting_structure": "a calculated one from the Alexandria database"}, "ground_state": {"method": "r²SCAN+rVV10", "program": "dft", "energy_above_hull_meV_per_atom": 66, "band_gap_eV": 0.54, "band_gap_with_spin_orbit_eV": 0.24, "magnetic_order": "none"}, "notes_on_the_results": {"notes": ["In so narrow a gap the coupling may have inverted the bands, which this calculation doesn't check."]}, "run_times": {"this_property": ["HSE06 single point with band energies (4 atoms, 108 k-points, bands at 3 k-points): 23 s on 16 vCPUs (Intel Xeon).", "HSE06+SOC single point with band energies, 2 runs (4 atoms, 108 k-points): 3.8 min (bands at 3 k-points) and 3.9 min (bands at 2 k-points) on 16 vCPUs (Intel Xeon).", "Together these used 2.1 vCPU-hours."]}}